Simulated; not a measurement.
{"formula": "Mg2GeBi", "space_group": "R3m", "property": "relaxed structure and formation energy", "method": {"name": "r²SCAN+rVV10", "program": "dft"}, "notes": ["A learned potential took the relaxation's first steps, and DFT finished it. No distortion of lower symmetry was looked for, except any that an order of spins or orbitals brings, so the crystal may be unstable against one.", "The values with spin–orbit coupling rest on a further run, with no atom moved. All the others leave it out.", "The hull is built from a list of measured and predicted phases of these elements, in the same method. Most of those were relaxed by a learned potential and then loosely by DFT, which in a few left the potential's cell as it was.", "Without spin–orbit coupling, which lowers free atoms of Tl, Pb, Bi and Po, the cohesive energy is too high.", "The states at the Fermi level are averaged over about 0.1 eV.", "A label such as Mg1 counts that element's sites, in the structure's order.", "The formation energy is relative to hcp Mg, diamond Ge and rhombohedral Bi.", "Our list of phases has no other structure of this formula, so none was compared."], "values": {"formation_energy_eV_per_atom": -0.167, "energy_above_hull_meV_per_atom": 95, "cohesive_energy_eV_per_atom": 2.73, "band_gap_eV": 0.0, "states_at_fermi_level_per_eV_per_atom": 0.26, "unenhanced_sommerfeld_coefficient_mJ_per_K2_per_mol_of_atoms": 0.6, "density_g_per_cm3": 5.65, "volume_Å3_per_atom": 24.27, "magnetic_order": "none", "formation_energy_with_spin_orbit_eV_per_atom": -0.163, "band_gap_with_spin_orbit_eV": 0.0, "states_at_fermi_level_with_spin_orbit_per_eV_per_atom": 0.28, "dimensions_of_bonding": 3, "is_polar": true, "nearest_neighbours_Å": {"Mg–Ge": 2.75, "Ge–Bi": 2.82}, "neighbours": {"Mg1": "3 Ge at 2.81 Å, 3 Bi at 3.10 Å and 4 Mg (3 at 3.42 and 1 at 3.53 Å)", "Mg2": "3 Ge at 2.75 Å, 3 Bi at 3.07 Å and 4 Mg (3 at 3.42 and 1 at 3.53 Å)", "Ge": "6 Mg (3 at 2.75 and 3 at 2.81 Å) and 1 Bi at 2.82 Å", "Bi": "1 Ge at 2.82 Å and 6 Mg (3 at 3.07 and 3 at 3.10 Å)"}, "lowest_mixture_of_other_formulas": [{"formula": "Mg2Ge", "space_group": "Fm-3m", "share_of_atoms": 0.75, "formation_energy_eV_per_atom": -0.349, "structure_is_from": "the Materials Project"}, {"formula": "Bi", "share_of_atoms": 0.25}], "energy_above_that_mixture_meV_per_atom": 95}, "structure": {"cell": {"a": 4.388, "c": 17.469}, "sites": [["Mg", "3a", 0, 0, 0], ["Mg", "3a", 0, 0, 0.2021], ["Ge", "3a", 0, 0, 0.5974], ["Bi", "3a", 0, 0, 0.4358]], "relaxed_in": "r²SCAN+rVV10", "before_relaxation": {"source": "a calculated one from the Alexandria database", "space_group": "R3m", "cell": {"a": 4.445, "c": 17.64}, "sites": [["Mg", "3a", 0, 0, 0], ["Mg", "3a", 0, 0, 0.2037], ["Ge", "3a", 0, 0, 0.5989], ["Bi", "3a", 0, 0, 0.4355]]}}, "notes_on_the_results": {"notes": ["No moments survive from a start with parallel spins."], "on_the_method": {"known_error": "On compounds with a large volume per atom in our tests, it missed measured formation enthalpies by 0.06 eV per atom and volumes by 1.7% on average. Its competing phases and elements may have used any of our builds. Put on one zero, their energies agreed within 0.13 meV per atom in nine of ten, but about one magnetic run in fifty ended in another state."}}, "run_times": {"relaxation_and_ground_state": ["The learned potential PET-MAD, first guess at the structure, which DFT may not use (4 atoms): 16 s on 4 vCPUs (AMD EPYC).", "r²SCAN+rVV10 single point, 3 runs (4 atoms): from 4 s (108 k-points, spin-polarised) to 6 s (320 k-points, light settings) on 4 vCPUs, summing to 16 s.", "r²SCAN+rVV10 relaxation (4 atoms, 500 k-points, 6 steps): 20 s on 4 vCPUs (Intel Xeon).", "r²SCAN+rVV10 relaxation (4 atoms, 2,560 k-points, 6 steps): 30 s on 16 vCPUs (Intel Xeon).", "r²SCAN+rVV10 single point with band energies (4 atoms, 500 k-points, bands at 264 k-points): 26 s on 4 vCPUs (Intel Xeon).", "r²SCAN+rVV10 single point with density of states (4 atoms, 1,568 k-points): 13 s on 4 vCPUs (AMD EPYC).", "r²SCAN+rVV10+SOC single point with density of states (4 atoms, 1,568 k-points): 57 s on 16 vCPUs (Intel Xeon).", "Together these used 29 vCPU-minutes."]}}